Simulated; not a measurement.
{"formula": "ZnAl10O16", "space_group": "R3m", "property": "electronic permittivity and Born charges", "method": {"name": "HSE06 perturbation theory, with the ions held, on the structure from r²SCAN", "program": "dft", "known_error": "In our tests of HSE06 on 19 crystals without moments, the electronic permittivity was typically 2% from the measured one, and at worst 35% too low."}, "notes": ["The indices and the reflectance, at normal incidence, hold well below the gap and above the vibrations, and the polarisability is by Clausius and Mossotti's relation. A single permittivity is a mean over directions, and the single index and the reflectance follow from the mean electronic permittivity. The principal indices are listed lowest first, and the birefringence is their spread.", "Tensors have x along a and y in the plane of a and b, and a Born tensor is that of the atom at its site's listed position, with a row for each direction of the field. An element's sites are numbered in the structure's order.", "The structure's stability wasn't tested in HSE06.", "The remaining notes are on the crystal's structure and ground state.", "The gap in r²SCAN is typically 20 to 30% too narrow, by our tests."], "values": {"electronic_permittivity": 2.99, "refractive_index": 1.73, "principal_refractive_indices": [1.72, 1.735, 1.735], "birefringence": 0.015, "reflectance_below_the_gap": 0.072, "electronic_polarisability_Å3_per_formula_unit": 23.9, "electronic_permittivity_tensor": [[3.01, 0, 0], [0, 3.01, 0], [0, 0, 2.96]], "born_charges_e": [{"site": "Zn", "mean": 2.07}, {"site": "Al1", "mean": 2.83, "tensor": [[2.67, 0, 0], [0, 2.67, 0], [0, 0, 3.16]]}, {"site": "Al2", "mean": 2.87, "tensor": [[2.8, 0, 0], [0, 2.8, 0], [0, 0, 3.01]]}, {"site": "Al3", "mean": 2.79, "tensor": [[2.63, 0, 0], [0, 2.63, 0], [0, 0, 3.1]]}, {"site": "Al4", "mean": 2.91, "tensor": [[2.91, 0, 0], [0, 2.91, 0], [0, 0, 2.92]]}, {"site": "Al5", "mean": 2.93, "tensor": [[3.07, 0, 0.03], [0, 3.07, -0.02], [-0.02, 0.01, 2.65]]}, {"site": "Al6", "mean": 2.94, "tensor": [[3.06, -0.01, 0], [-0.01, 3.06, 0], [0.04, -0.02, 2.69]]}, {"site": "O1", "mean": -2.01, "tensor": [[-1.86, 0, 0], [0, -1.86, 0], [0, 0, -2.31]]}, {"site": "O2", "mean": -2.02, "tensor": [[-1.85, 0, 0], [0, -1.85, 0], [0, 0, -2.36]]}, {"site": "O3", "mean": -1.98, "tensor": [[-1.87, 0, 0], [0, -1.87, 0], [0, 0, -2.19]]}, {"site": "O4", "mean": -1.94, "tensor": [[-1.88, 0, 0], [0, -1.88, 0], [0, 0, -2.07]]}, {"site": "O5", "mean": -1.98, "tensor": [[-2.12, 0.17, -0.07], [0.17, -1.93, 0.04], [-0.07, 0.04, -1.88]]}, {"site": "O6", "mean": -1.88, "tensor": [[-1.98, 0.01, -0.33], [0.01, -1.97, 0.19], [-0.34, 0.2, -1.7]]}, {"site": "O7", "mean": -1.89, "tensor": [[-1.99, 0.03, -0.34], [0.03, -1.96, 0.19], [-0.37, 0.21, -1.72]]}, {"site": "O8", "mean": -1.96, "tensor": [[-2.1, 0.14, -0.06], [0.14, -1.94, 0.03], [-0.04, 0.03, -1.82]]}]}, "structure": {"cell": {"a": 5.656, "c": 27.116}, "sites": [["Zn", "3a", 0, 0, 0.0002], ["Al", "3a", 0, 0, 0.1185], ["Al", "3a", 0, 0, 0.3118], ["Al", "3a", 0, 0, 0.5001], ["Al", "3a", 0, 0, 0.6213], ["Al", "9b", 0.1615, 0.8385, 0.8895], ["Al", "9b", 0.1686, 0.8314, 0.3968], ["O", "3a", 0, 0, 0.1874], ["O", "3a", 0, 0, 0.4344], ["O", "3a", 0, 0, 0.6878], ["O", "3a", 0, 0, 0.9273], ["O", "9b", 0.1542, 0.8458, 0.2676], ["O", "9b", 0.165, 0.835, 0.7629], ["O", "9b", 0.166, 0.834, 0.5237], ["O", "9b", 0.1875, 0.8125, 0.0217]], "relaxed_in": "r²SCAN", "starting_structure": "a calculated one from the Materials Project"}, "ground_state": {"method": "r²SCAN", "program": "dft", "energy_above_hull_meV_per_atom": 29, "magnetic_order": "none"}, "run_times": {"this_property": ["HSE06 single point (27 atoms, 16 k-points): 13 s on 16 vCPUs (AMD EPYC).", "HSE06 DFPT permittivity and Born charges with their ground state (27 atoms, 16 k-points): 2.0 min on 16 vCPUs (AMD EPYC).", "Together these used 35 vCPU-minutes."]}}